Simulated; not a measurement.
{"formula": "La2PdPtO6", "space_group": "C2/m", "property": "orbital make-up of the electronic states", "method": {"name": "r²SCAN, with Löwdin's projections of the states", "program": "our DFT code", "known_error": "In our tests on 61 crystals, our DFT code and VASP agreed within 0.05 eV on a centre and 1 point on a share nine times in ten, but another choice of orbitals often changes a share by 10 to 60% of itself, and typically moves a centre by 0.1 eV, or by 0.3 for an early metal's d and 0.7 for a metal's p."}, "notes": ["Our DFT code projects the states on free atoms' orbitals, made orthogonal by Löwdin's method, and our own script averages over energy, so counts and shares are approximate.", "A shell's centre is the mean energy of the middle 80% of its filled states, over all its element's atoms, and its marks are the means around their 10% and 90% points. Its count includes its share of the bonds, so a formally empty shell has one too.", "What a shell has below the lowest energy that is counted, as in the 2s bands of N, O and F, is left out, so its count can be short.", "Energies are from the valence-band top, and states are counted down to −12 eV. A shell may have gaps between its marks, so its centre is a mean and needn't be a level. Weight in a distant band can pull a mark far out, and the centre too.", "The shares of the highest filled and the lowest empty state are means over any states that are degenerate with them. Those within 0.3 eV can differ, since a flatter band nearby can outweigh that state.", "The rest of the states lies in shells that aren't named, such as most elements' outer s, or in no orbital, as between the atoms. Most metals' empty p shells aren't projected on, so their neighbours' counts and shares take in part of that weight.", "The d shell of La is wide enough to take in part of the neighbours' states, so its weight in the filled states can be too high.", "The f shell of La is empty in the free atom, so its count is mixed in from other states, and its weight in the filled states depends much on the projection.", "These states are calculated without spin–orbit coupling, which would split Pt 5d."], "caution": "The crystal's structure or ground state is in some doubt; see the notes after the results.", "structure": {"cell": {"a": 10.638, "b": 5.369, "c": 5.138, "beta": 112.42}, "sites": [["La", "4i", 0.2344, 0, 0.7194], ["Pd", "2a", 0, 0, 0], ["Pt", "2d", 0, 0.5, 0.5], ["O", "4i", 0.3048, 0, 0.2145], ["O", "8j", 0.0805, 0.2487, 0.3144]], "relaxed_in": "r²SCAN", "starting_structure": "a calculated one from the Alexandria database"}, "values": {"filled_shells": {"La 5d": {"electrons_per_atom": 1.1, "centre_eV": -3.6, "lower_mark_eV": -6.1, "upper_mark_eV": -1.1}, "La 4f": {"electrons_per_atom": 0.2, "centre_eV": -2.73, "lower_mark_eV": -5.4, "upper_mark_eV": -1.0}, "Pd 4d": {"electrons_per_atom": 8.5, "centre_eV": -2.56, "lower_mark_eV": -5.7, "upper_mark_eV": -0.8}, "Pt 5d": {"electrons_per_atom": 7.6, "centre_eV": -3.94, "lower_mark_eV": -6.7, "upper_mark_eV": -0.8}, "O 2p": {"electrons_per_atom": 4.8, "centre_eV": -3.51, "lower_mark_eV": -6.2, "upper_mark_eV": -1.1}}, "shares_within_0.3_eV_of_the_valence_band_top_percent": {"O 2p": 44, "Pd 4d": 26, "Pt 5d": 23, "La 5d": 4, "the rest": 4}, "shares_within_0.3_eV_of_the_conduction_band_bottom_percent": {"Pd 4d": 32, "O 2p": 29, "Pt 5d": 21, "La 5d": 5, "La 4f": 1, "the rest": 11}, "shares_of_the_highest_filled_state_percent": {"O 2p": 49, "Pd 4d": 23, "Pt 5d": 22, "La 5d": 2, "the rest": 4}, "shares_of_the_lowest_empty_state_percent": {"Pd 4d": 30, "O 2p": 27, "Pt 5d": 22, "La 5d": 8, "La 4f": 1, "the rest": 12}}, "ground_state": {"method": "r²SCAN", "program": "our DFT code", "energy_above_hull_meV_per_atom": 58, "magnetic_order": "none"}, "notes_on_the_results": {"notes": ["The remaining notes are on the crystal's structure and ground state.", "In our tests on compounds of Rh, Ir, Pd, Pt or Au with oxygen or a halogen, so narrow a gap in r²SCAN was typically 45 to 65% narrower than HSE06's, which may itself be too wide."]}, "run_times": {"this_property": ["Our DFT code, r²SCAN single point with density of states (10 atoms, 6×6×6 k-mesh, 12×12×12 k-mesh for the density of states): 31 s on 16 vCPUs (Intel Xeon)."]}}